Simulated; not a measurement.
{"formula": "PdIrF6", "space_group": "R-3", "property": "infrared spectrum", "method": {"name": "r²SCAN, from the harmonic vibrations at Γ and the Born charges, with those charges from Berry phases, and with the electronic permittivity in HSE06", "program": "dft", "known_error": "In our tests of r²SCAN on 200 measured infrared and Raman lines of 41 crystals, half of the frequencies were within 1.6% and nine in ten within 7%, soft ones worst, but no intensity was compared with a measurement; none of those tests was on a magnet."}, "notes": ["In our tests HSE06's electronic permittivity was 5% below the measured one in MnO, and 7 to 25% below PBEsol+U's in four oxides.", "By symmetry, the optical modes are 3Ag + 3Eg, seen in Raman spectra alone; and 4Au + 4Eu, seen in infrared spectra alone.", "Only a few kinds of bond are examined in naming a mode's motion, so it may also stretch others.", "The magnetic order has less symmetry than the atoms, and the modes are averaged over its domains, so any splitting that it causes is left out.", "The lines are at their harmonic, transverse frequencies. Stability away from Γ wasn't calculated. Intensities are areas, averaged over directions and for a mole of the formula as it's written. A relative one has the largest as 100, and is null where symmetry forbids the line. Brackets give the direction of the field that is absorbed. Only the main shares of the kinetic energy are given.", "The remaining notes are on the crystal's structure and ground state.", "The ground state's two gaps alone don't show whether spin–orbit coupling has inverted the bands.", "The magnetic orders were compared without spin–orbit coupling, which is strong on Ir, and can change which is lowest.", "r²SCAN can choose the wrong magnetic order, or give one to a crystal that really has none."], "caution": "Some of these results are doubtful; see the notes after them.", "structure": {"cell": {"a": 5.049, "c": 14.316}, "sites": [["Pd", "3a", 0, 0, 0], ["Ir", "3b", 0, 0, 0.5], ["F", "18f", -0.0168, 0.3441, 0.9128]], "relaxed_in": "r²SCAN", "starting_structure": "a calculated one from the Open Quantum Materials Database"}, "values": {"infrared_active_lines": 8, "strongest_line_cm-1": 548, "its_intensity_km_per_mol": 1153, "total_intensity_km_per_mol": 2127, "highest_polar_longitudinal_frequency_cm-1": 640, "lines": [{"frequency_cm-1": 129, "symmetry": "Eg", "relative_intensity": null, "raman_active": true, "kinetic_energy": "F 100%", "motion": "turns IrF₆ groups"}, {"frequency_cm-1": 164, "symmetry": "Eu (⊥ c)", "relative_intensity": 6, "raman_active": false, "kinetic_energy": "Pd 59%, F 23%, Ir 18%"}, {"frequency_cm-1": 168, "symmetry": "Au (∥ c)", "relative_intensity": 7, "raman_active": false, "kinetic_energy": "Pd 65%, F 23%"}, {"frequency_cm-1": 200, "symmetry": "Ag", "relative_intensity": null, "raman_active": true, "kinetic_energy": "F 100%", "motion": "bends IrF₆ groups"}, {"frequency_cm-1": 203, "symmetry": "Eu (⊥ c)", "relative_intensity": 0, "raman_active": false, "kinetic_energy": "F 82%", "motion": "bends IrF₆ groups"}, {"frequency_cm-1": 238, "symmetry": "Au (∥ c)", "relative_intensity": 0, "raman_active": false, "kinetic_energy": "F 75%, Ir 24%", "motion": "bends IrF₆ groups"}, {"frequency_cm-1": 256, "symmetry": "Ag", "relative_intensity": null, "raman_active": true, "kinetic_energy": "F 100%", "motion": "turns IrF₆ groups"}, {"frequency_cm-1": 266, "symmetry": "Eg", "relative_intensity": null, "raman_active": true, "kinetic_energy": "F 100%", "motion": "bends IrF₆ groups"}, {"frequency_cm-1": 349, "symmetry": "Au (∥ c)", "relative_intensity": 3, "raman_active": false, "kinetic_energy": "F 91%", "motion": "bends IrF₆ groups"}, {"frequency_cm-1": 358, "symmetry": "Eu (⊥ c)", "relative_intensity": 5, "raman_active": false, "kinetic_energy": "F 84%", "motion": "bends IrF₆ groups"}, {"frequency_cm-1": 475, "symmetry": "Eg", "relative_intensity": null, "raman_active": true, "kinetic_energy": "F 100%", "motion": "stretches Ir–F antisymmetrically"}, {"frequency_cm-1": 548, "symmetry": "Eu (⊥ c)", "relative_intensity": 100, "raman_active": false, "kinetic_energy": "F 84%, Ir 15%", "motion": "stretches Ir–F antisymmetrically"}, {"frequency_cm-1": 554, "symmetry": "Au (∥ c)", "relative_intensity": 62, "raman_active": false, "kinetic_energy": "F 84%, Ir 16%", "motion": "stretches Ir–F antisymmetrically"}, {"frequency_cm-1": 578, "symmetry": "Ag", "relative_intensity": null, "raman_active": true, "kinetic_energy": "F 100%", "motion": "stretches Ir–F symmetrically"}]}, "ground_state": {"method": "r²SCAN", "program": "dft", "energy_above_hull_meV_per_atom": 0, "magnetic_order": "antiferromagnetic", "kind_of_order_is_decided_in_this_method": false}, "notes_on_the_results": {"notes": ["The Born charges, as means over directions and each element's atoms, are 2.69 for Pd, 3.44 for Ir and −1.02 for F. A line's dipole needn't follow from the mean Born charges, since their principal values run from −2.30 to −0.34 for F.", "Spin–orbit coupling may invert the bands, and these values, which leave it out, could then be far off.", "The remaining notes are on the crystal's structure and ground state.", "The magnetic order is undecided, since a last start reached a state below the one that is given, and no other orders were tried there.", "Relaxed from the opposed order's symmetrised structure, with the net moment held at 3 μB in the primitive cell, the crystal reaches a state with parallel spins that lies 5.0 meV per Pd or Ir atom below the state that is given, with a gap of about 0.5 eV.", "In its magnetic order, a distortion strains the crystal by up to 0.7% and shifts atoms by up to 0.02 Å, which is averaged out in the structure that is given.", "Without a U, the gap in r²SCAN of a compound with moments on an open d shell can be several times too narrow."]}, "run_times": {"this_property": ["r²SCAN finite-difference Γ-point phonons with their ground state (16 atoms, 192 k-points, spin-polarised): 12 min on 16 vCPUs (AMD EPYC).", "r²SCAN single point with Berry-phase polarisation, 25 runs (16 atoms, 280 k-points, spin-polarised): 19 to 82 s each on 16 vCPUs, summing to 26 min.", "HSE06 single point (16 atoms, 36 k-points, spin-polarised): 45 s on 16 vCPUs (AMD EPYC).", "HSE06 DFPT permittivity and Born charges with their ground state (16 atoms, 36 k-points, further k-points of its own for the field's response, spin-polarised): 4.5 min on 32 vCPUs (AMD EPYC).", "Together these used 13 vCPU-hours."]}}